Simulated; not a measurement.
{"formula": "Ag2GeF6", "space_group": "P2_1/c", "property": "point defect", "of": {"defect": "Ge vacancy"}, "method": {"name": "r²SCAN supercell at one k-point, searched from several starting structures in PBEsol, corrected for its size, and set against HSE06's band edges", "program": "VASP 6.6.1, with our DFT code for the band edges and the permittivity, and pydefect 0.10.1 for the correction"}, "notes": ["Charges from +2 to −4 were calculated, in a supercell of 72 atoms whose images lie 11.1 Å apart. There, at one mean-value k-point, away from Γ, VASP relaxed 25 defect structures with PBEsol, and then, with r²SCAN, the best at each charge that the defect held. A relaxation stops, often at its first step in the second functional, once it is predicted to gain under 4 meV more in the first or 8 meV in the second, and that gain is counted. One that runs out of steps may have up to 50 meV left. The size correction (after Kumagai and Oba) uses a static permittivity of 5.7 to 6.5 by axis.", "Only the nearest neighbours are listed, so longer bonds may be left out.", "The remaining notes are on the crystal's structure and ground state.", "The crystal lies 6 meV per atom above another structure of this formula, one from Alexandria in space group P2_1/c too but with its atoms arranged differently.", "r²SCAN puts Cu's and Ag's filled d levels too high, so such a compound's gap is typically 1 to 2 eV too narrow, and can close."], "caution": "Some of these results are doubtful; see the notes after them.", "structure": {"cell": {"a": 5.76, "b": 5.705, "c": 9.539, "beta": 125.2}, "sites": [["Ag", "4e", 0.2754, 0.0441, 0.761], ["Ge", "2a", 0, 0, 0], ["F", "4e", 0.1223, 0.0342, 0.2206], ["F", "4e", 0.2257, 0.7463, 0.0575], ["F", "4e", 0.2872, 0.1852, 0.0399]], "relaxed_in": "r²SCAN", "starting_structure": "a calculated one from the Alexandria database"}, "values": {"stable_charges": null, "transition_levels": null, "formation_energy_with_fermi_level_at_valence_band_top_eV": null, "formation_energy_with_fermi_level_in_mid_gap_eV": null}, "ground_state": {"method": "r²SCAN", "program": "our DFT code", "energy_above_hull_meV_per_atom": 6, "magnetic_order": "none"}, "notes_on_the_results": {"notes": ["The band edges are HSE06's, by our DFT code, 4.2 eV apart. Aligned by the mean electrostatic potential, HSE06's valence-band top lies 1.11 eV below r²SCAN's, and its conduction-band bottom 0.56 eV above r²SCAN's, whose gap is 2.55 eV with the supercell's settings. Unless it is said below, a deep level stays put while those edges move, so its depth changes by that edge's shift.", "The defect's levels aren't settled, since at a charge of 0, −2 and −4 the whole cell rearranged. Started from the same rearrangement, the perfect supercell gains nothing that matters in PBEsol, so the rearrangement is the defect's own, and reaches too far for this cell.", "The study goes on without counting those runs of the defect, so none of the numbers below is settled. That leaves no calculated state at a charge of 0, −2 and −4, though one there may be stable. It may lie far lower, so any formation energy below may be far too high, and any charge beyond those that were calculated is a guess. As the Fermi level rises through the gap, the defect's charge goes from 0 to −1. (0/−1) isn't settled: at a charge of 0, a state that holds its hole may be missing. It isn't known whether the defect can turn positive.", "At a charge of −1, with one unpaired electron, one F atom nearby moves 1.0 Å towards the site, and then has 1 Ge at 1.82 Å and 1 Ag at 2.41 Å, while 17 other F atoms move 0.5 to 1.0 Å.", "Formation energy, not settled: 0.17 eV with the Fermi level in mid-gap (2.03 eV or less at the valence-band top and −1.94 eV at the conduction-band bottom), under the conditions of growth that favour the defect most, with a chemical potential, counted from the element at 0 K, of −7.75 eV for Ge, in equilibrium with solid AgF₂ from the Materials Project and solid AgGeF₆ (structure by analogy). Under the conditions that favour it least, it costs 5.39 eV more. Where the energy is below zero, the defect would form until it had moved the Fermi level.", "At a charge of +2, 0, −2 and −4 at least one starting structure didn't settle, or rearranged the whole cell, and is left out. At a charge of −2 or above, the vacancy's holes can bond the anions around it in many ways. So further starting structures brought those anions together, or moved one towards the empty site. The most promising new structures, if any, were also relaxed in r²SCAN, and count where it finds them clearly lower. A still lower one isn't ruled out.", "These further numbers aren't settled. States at a charge of 0, −2 and −4 aren't counted, since the whole cell rearranged. If they are counted, then by r²SCAN's own states, at 0, −1, −2 and −4, (0/−1) lies 1.84 eV above the valence-band top, (−1/−2) lies 1.87 eV below the conduction-band bottom and (−2/−4) lies 0.27 eV below the conduction-band bottom."], "on_the_method": {"known_error": "This sort of defect wasn't checked systematically, but donors' levels deeper than 0.1 eV were 0.4 eV from measured ones on average, and anion vacancies' 0.6 eV; formation energies were 0.5 eV off for Schottky and Frenkel pairs, nearly all in halides, and a like calculation of neutral oxygen vacancies was 0.8 eV off."}}, "run_times": {"this_property": ["Our DFT code, r²SCAN single point (18 atoms, 36 k-points): 12 s on 4 vCPUs (AMD EPYC).", "Our DFT code, r²SCAN single point (18 atoms, 150 k-points): 8 s on 16 vCPUs (AMD EPYC).", "Our DFT code, HSE06 single point (18 atoms, 32 k-points): 63 s on 16 vCPUs (AMD EPYC).", "Our DFT code, r²SCAN single point with band energies (18 atoms, 72 k-points, bands at 4 k-points): 18 s on 4 vCPUs (AMD EPYC).", "Our DFT code, r²SCAN DFPT Γ-point phonons, permittivity and Born charges with their ground state (18 atoms, 60 k-points, further k-points of its own for the field's response): 90 s on 16 vCPUs (AMD EPYC).", "pydefect, finite-size charge corrections, 22 runs: 1 to 4 s each on 4 vCPUs (AMD EPYC), summing to 48 s.", "Its runs, timed or not, include those on the perfect crystal, and any on an element, but not those behind its hull of competing phases."]}}